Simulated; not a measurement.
{"formula": "BeRe2O8", "space_group": "P-3m1", "property": "band gap", "method": {"name": "HSE06, without phonons or spin–orbit coupling, but for the values that name the coupling", "program": "dft"}, "notes": ["HSE06's band edges were sought on its k-mesh, at points where the ground state's bands lie at or near their edges, and where its own levels pointed to a narrower gap. So a place that symmetry doesn't fix is usually taken from those bands, and is only rough.", "The change that spin–orbit coupling makes to the gap is from HSE06 made self-consistent with it.", "Coordinates of k are in the reciprocal axes of the conventional cell."], "structure": {"cell": {"a": 5.363, "c": 5.99}, "sites": [["Be", "1a", 0, 0, 0], ["Re", "2d", "1/3", "2/3", 0.2736], ["O", "2d", "1/3", "2/3", 0.5601], ["O", "6i", 0.1583, 0.8417, 0.1767]], "relaxed_in": "r²SCAN+rVV10", "starting_structure": "a calculated one, made by putting other elements into a structure from the Materials Project or the Crystallography Open Database and relaxing it with the learned potential PET-OMat"}, "values": {"band_gap_eV": 5.17, "gap_type": "indirect", "valence_top_at": "Γ", "conduction_bottom_at": "near k = (0.25, 0, 0.33)", "least_direct_gap_eV": 5.23, "least_direct_gap_at": "A", "band_gap_with_spin_orbit_eV": 5.15, "least_direct_gap_with_spin_orbit_eV": 5.21}, "ground_state": {"method": "r²SCAN+rVV10", "program": "dft", "energy_above_hull_meV_per_atom": 35, "band_gap_eV": 4.12, "band_gap_with_spin_orbit_eV": 4.1, "magnetic_order": "none"}, "notes_on_the_results": {"on_the_method": {"known_error": "In our tests on 35 oxides of early transition metals to which it gave over 4 eV, HSE06's gap was always wider than the measured one, mostly an edge of absorption, by 1.0 eV on average."}}, "run_times": {"this_property": ["HSE06 single point with band energies, 2 runs (11 atoms): 8 s (3×3×3 k-mesh, bands at 2 k-points) and 9 s (48 k-points, bands at 1 k-point) on 16 vCPUs (Intel Xeon).", "HSE06+SOC single point with band energies (11 atoms, 3×3×3 k-mesh, bands at 2 k-points): 36 s on 16 vCPUs (AMD EPYC).", "Together these used 14 vCPU-minutes."]}}